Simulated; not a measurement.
{"formula": "Ca2Cu", "space_group": "Pnma", "property": "electron–phonon coupling and superconductivity", "method": {"name": "Harmonic phonons and their coupling to the electrons by linear response in r²SCAN, without spin–orbit coupling, and then the isotropic Eliashberg equations, with an assumed μ* of 0.13, the conventional value (arXiv:cond-mat/9604124), which we take at the phonons' root mean square energy", "program": "dft", "known_error": "In our tests on 39 superconductors it gave 0.3 to 5.5 times the measured transition temperature, and typically 1.3 times, on 20 its λ was typically 1.5 times the value inferred from experiment, and a few metals that hardly superconduct, or don't, got transitions of up to 12 K."}, "notes": ["The mesh of phonons stands for a supercell 12 Å wide. The electrons' smearing of 0.4 eV, with which the phonons were calculated, can hide a weak charge-density wave. For the sums over the Fermi surface, the phonons and their coupling were interpolated onto a much denser mesh.", "A transition temperature of zero means that none was found down to 0.1 K."], "caution": "Some of these results are doubtful; see the notes after them.", "values": {"electron_phonon_coupling_lambda": 0.18, "lambda_by_the_element_that_moves": {"Ca": 0.11, "Cu": 0.07}, "three_lowest_branches_share_of_lambda_percent": 25, "most_strongly_coupled_share_of_the_zone_that_gives_half_of_lambda_percent": 42, "superconducting_temperature_K": 0.0, "superconducting_temperature_at_other_mu_star_K": {"0.10": 0, "0.16": 0}, "superconducting_temperature_anisotropic_K": 0.0, "sommerfeld_coefficient_with_phonon_enhancement_mJ_per_K2_per_mol_of_formula_units": 5.5, "states_of_both_spins_at_fermi_level_per_eV_per_atom": 0.66, "plasma_energy_eV": 3.5, "root_mean_square_fermi_speed_1e6_m_per_s": 0.46, "coupling_weighted_logarithmic_mean_phonon_energy_meV": 11, "coupling_weighted_root_mean_square_phonon_energy_meV": 14, "lambda_times_mean_square_phonon_energy_meV2": 35, "phonon_energy_below_which_half_of_lambda_lies_meV": 13, "highest_phonon_energy_meV": 24}, "structure": {"cell": {"a": 6.053, "b": 4.128, "c": 14.454}, "sites": [["Ca", "4c", 0.1326, 0.25, 0.1646], ["Ca", "4c", 0.3649, 0.25, 0.909], ["Cu", "4c", 0.3952, 0.25, 0.5152]], "relaxed_in": "r²SCAN+rVV10", "starting_structure": "a calculated one from the Materials Project"}, "ground_state": {"method": "r²SCAN+rVV10", "program": "dft", "energy_above_hull_meV_per_atom": 0, "magnetic_order": "none"}, "notes_on_the_results": {"notes": ["The values aren't for the structure given, but for the one to which it relaxes again in r²SCAN without dispersion forces, where its volume is 1.6% larger.", "The density of states is averaged over much less than 0.1 eV, and a mean over that range differs from it.", "With an eighth of the points on the mesh for the Fermi surface, λ comes out 3% lower. The full mesh's density of states is within 3% of the converged one. The phonons' own mesh wasn't refined. At q = (0, 0, 0.5), q = (0, 0.5, 0), q = (0, 0.5, 0.5), q = (0.5, 0, 0.5), q = (0.5, 0.5, 0) and q = (0.5, 0.5, 0.5) in the reciprocal axes of the cell that is given, where a distortion would double the primitive cell, the phonons are merely interpolated, so an instability there could be missed."]}, "run_times": {"this_property": ["r²SCAN single point, 2 runs (12 atoms): 10 s (24 k-points) and 49 s (240 k-points) on 4 vCPUs (Intel Xeon 6975P-C).", "r²SCAN relaxation (12 atoms, 112 k-points, 4 steps): 15 s on 16 vCPUs (Intel Xeon).", "r²SCAN DFPT electron–phonon coupling with its ground state, Boltzmann resistivity and Eliashberg equations (12 atoms, 162 k-points, 6-point q-mesh, 3,072-point fine k- and q-mesh): 1.7 h on 60 vCPUs (AMD EPYC).", "Together these used 103 vCPU-hours."]}}